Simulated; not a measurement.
{"material": "β-Al₁.₂₅Ga₀.₇₅O₃/β-AlIn₀.₂₅Ga₀.₇₅O₃ on β-Al₁.₂₅In₀.₂₅Ga₀.₅O₃(010)", "family": "junctions of β-Ga₂O₃'s alloys", "design": {"substrate": "beta-Al1.25In0.25Ga0.5O3", "face": "010", "first": "beta-Al1.25Ga0.75O3", "second": "beta-AlIn0.25Ga0.75O3"}, "junction": "β-Al₁.₂₅Ga₀.₇₅O₃/β-AlIn₀.₂₅Ga₀.₇₅O₃ on β-Al₁.₂₅In₀.₂₅Ga₀.₅O₃(010)", "structure": "β-gallia", "substrate": "β-Al₁.₂₅In₀.₂₅Ga₀.₅O₃", "face": "(010)", "method": {"program": "dft", "version": "0.2.0 for most permittivities and relaxations of superlattices", "settings": "PAW at 520 eV. Each layer is relaxed in r²SCAN as a strained bulk crystal. Its band edges are those of a dielectric-dependent hybrid, which is PBE0 with its share of exact exchange set once to the inverse of the layer's electronic permittivity in r²SCAN. r²SCAN adds the shifts from a finer k-mesh and from spin–orbit coupling. The potentials at the atoms of an r²SCAN superlattice line up the two layers, whose middles are held while the interfaces relax, and the barriers are the mean of its two interfaces'."}, "check_against_measurements": {"summary": "The barrier for electrons was compared with 10 measured junctions of β-(Al,Ga)₂O₃ on β-Ga₂O₃ (Bhuiyan et al., 2020, 2021 and 2023; Wakabayashi et al., 2018), each a valence offset from photoemission plus measured gaps, with up to 52% Al, which was rounded to eighths. Its mean error was 0.07 eV in a value and 0.12 eV in a change between two junctions, but nine of the ten come from one laboratory and are uncertain by 0.15 to 0.2 eV, and four are on (100), which isn't offered here since its calculated value depends by up to 0.2 eV on where the alloy's cell is cut. The barrier for holes, on which the type of alignment rests, failed its check, and the face's effect, alloys with In or more Al, other substrates and the gaps are unchecked.", "properties": {"barrier for electrons": {"bar": "met", "least_change_taken_as_resolved": "0.2 eV"}}, "failed": {"barrier for holes": "an error in a change of 0.133 eV, against a bar of 0.06 and 0.125 for predicting no change"}}, "warnings": "An alloy is one small ordered cell, the interfaces are undoped, and the atoms don't vibrate. Whether a layer could be grown, or would relax its strain, separate or take another structure, is untested.", "definitions": "The barrier for electrons is the second layer's conduction edge less the first's, and that for holes is the first's valence edge less the second's. Of the four methods, the last is the result, and the only one that the check against measurements speaks of. The substrate only sets the lattice in the plane. Strain is positive under tension, against a lattice that in an alloy is interpolated linearly between calculated ones.", "barriers_from_the_first_layer_into_the_second_eV": {"r²SCAN": {"electrons": -0.651, "holes": 0.132}, "HSE06": {"electrons": -0.658, "holes": 0.103}, "dielectric-dependent hybrid": {"electrons": -0.716, "holes": 0.006}, "that hybrid with spin–orbit coupling": {"electrons": -0.715, "holes": 0.006}}, "calculated_alignment": "between straddling and staggered, as one barrier is under 0.1 eV", "layers": [{"material": "β-Al₁.₂₅Ga₀.₇₅O₃", "is_an_ordered_model_of_an_alloy": true, "strains_along_the_cell_vectors_in_the_plane_percent": [0.93, 1.52], "principal_strains_in_the_plane_percent": [0.8, 1.87], "strain_along_the_growth_percent": -1.23, "mean_bonds_A": {"Al–O": 1.938, "Al–O in tetrahedra": 1.79, "Ga–O in tetrahedra": 1.844}, "electronic_permittivity_r2scan": 3.26, "share_of_exact_exchange": 0.307, "orbitals_of_the_edges_r2scan": {"valence": {"O 2p": 0.98, "Al 3p": 0.006, "Ga 4p": 0.006}, "conduction": {"O 2s": 0.301, "O 2p": 0.068, "Al 3s": 0.232, "Al 3p": 0.005, "Ga 4s": 0.378, "Ga 4p": 0.015}}, "gap_eV": {"r²SCAN": 4.062, "HSE06": 5.2, "dielectric-dependent hybrid": 6.545, "that hybrid with spin–orbit coupling": 6.545}, "structure_before_relaxing_A": {"symbols": ["O", "O", "O", "O", "O", "O", "O", "O", "O", "O", "O", "O", "Al", "Al", "Al", "Al", "Al", "Ga", "Ga", "Ga"], "cell": [[5.743, 0.0, 0.0], [-2.832424, 11.822437, 0.0], [0.0, 0.0, 2.934642]], "positions": [[0.16438, 1.950702, 0.0], [2.7433, 2.045282, 0.0], [0.071068, 5.863929, 0.0], [2.839507, 5.958508, 0.0], [0.167276, 9.777156, 0.0], [2.746196, 9.871735, 0.0], [4.255719, 0.04729, 1.467321], [1.583488, 3.865937, 1.467321], [4.162408, 3.960516, 1.467321], [-1.251832, 7.861921, 1.467321], [1.327087, 7.9565, 1.467321], [-1.345144, 11.775147, 1.467321], [2.976674, 4.019629, 0.0], [-0.066098, 7.802809, 0.0], [1.350114, 1.89159, 1.467321], [1.560461, 9.930847, 1.467321], [4.310767, 1.064019, 0.0], [-1.400191, 10.758418, 0.0], [0.016021, 4.847199, 1.467321], [2.894555, 6.975238, 1.467321]]}, "structure_after_relaxing_A": {"symbols": ["O", "O", "O", "O", "O", "O", "O", "O", "O", "O", "O", "O", "Al", "Al", "Al", "Al", "Al", "Ga", "Ga", "Ga"], "cell": [[5.743, 0.0, 0.0], [-2.832424, 11.822437, 0.0], [0.0, 0.0, 2.921711]], "positions": [[0.165899, 1.876634, -0.0], [2.774092, 2.040917, -0.0], [0.076814, 5.935285, 0.0], [2.838242, 5.876118, -0.0], [0.180206, 9.767551, -0.0], [2.690805, 9.919706, 0.0], [4.260479, 0.061908, 1.460856], [1.586251, 3.806739, 1.460856], [4.127872, 3.967439, 1.460856], [-1.212196, 7.858044, 1.460856], [1.322593, 7.999204, 1.460856], [-1.331271, 11.835557, 1.460856], [2.950845, 3.991643, -0.0], [-0.023791, 7.809933, 0.0], [1.365652, 1.869691, 1.460856], [1.51923, 9.977383, 1.460856], [4.318066, 1.066129, 0.0], [-1.418751, 10.74938, -0.0], [0.006181, 4.833141, 1.460856], [2.908537, 6.981971, 1.460856]]}}, {"material": "β-AlIn₀.₂₅Ga₀.₇₅O₃", "is_an_ordered_model_of_an_alloy": true, "strains_along_the_cell_vectors_in_the_plane_percent": [-0.42, -0.46], "principal_strains_in_the_plane_percent": [-0.48, -0.41], "strain_along_the_growth_percent": -0.05, "mean_bonds_A": {"In–O": 2.123, "Al–O": 1.945, "Ga–O in tetrahedra": 1.834, "Al–O in tetrahedra": 1.79}, "electronic_permittivity_r2scan": 3.39, "share_of_exact_exchange": 0.295, "orbitals_of_the_edges_r2scan": {"valence": {"O 2p": 0.98, "Al 3p": 0.007}, "conduction": {"O 2s": 0.288, "O 2p": 0.093, "In 5s": 0.162, "Al 3s": 0.135, "Al 3p": 0.008, "Ga 4s": 0.298, "Ga 4p": 0.011}}, "gap_eV": {"r²SCAN": 3.542, "HSE06": 4.644, "dielectric-dependent hybrid": 5.835, "that hybrid with spin–orbit coupling": 5.836}, "structure_before_relaxing_A": {"symbols": ["O", "O", "O", "O", "O", "O", "O", "O", "O", "O", "O", "O", "In", "Al", "Al", "Al", "Ga", "Al", "Ga", "Ga"], "cell": [[5.743, 0.0, 0.0], [-2.832424, 11.822437, 0.0], [0.0, 0.0, 3.029069]], "positions": [[0.16438, 1.950702, 0.0], [2.7433, 2.045282, 0.0], [0.071068, 5.863929, 0.0], [2.839507, 5.958508, 0.0], [0.167276, 9.777156, 0.0], [2.746196, 9.871735, 0.0], [4.255719, 0.04729, 1.514535], [1.583488, 3.865937, 1.514535], [4.162408, 3.960516, 1.514535], [-1.251832, 7.861921, 1.514535], [1.327087, 7.9565, 1.514535], [-1.345144, 11.775147, 1.514535], [2.976674, 4.019629, 0.0], [-0.066098, 7.802809, 0.0], [1.350114, 1.89159, 1.514535], [1.560461, 9.930847, 1.514535], [4.310767, 1.064019, 0.0], [-1.400191, 10.758418, 0.0], [0.016021, 4.847199, 1.514535], [2.894555, 6.975238, 1.514535]]}, "structure_after_relaxing_A": {"symbols": ["O", "O", "O", "O", "O", "O", "O", "O", "O", "O", "O", "O", "In", "Al", "Al", "Al", "Ga", "Al", "Ga", "Ga"], "cell": [[5.743, 0.0, 0.0], [-2.832424, 11.822437, 0.0], [0.0, 0.0, 3.019557]], "positions": [[0.175342, 1.759902, 0.0], [2.643152, 1.857322, -0.0], [0.12896, 6.023327, 0.0], [2.883617, 6.144748, 0.0], [0.139365, 9.804736, -0.0], [2.725311, 9.908647, -0.0], [4.226399, -0.057139, 1.509779], [1.446252, 3.734959, 1.509779], [4.350103, 3.909898, 1.509779], [-1.149749, 7.937974, 1.509779], [1.316622, 8.079803, 1.509779], [-1.39927, 11.662694, 1.509779], [2.948077, 4.029224, -0.0], [-0.013455, 7.904759, 0.0], [1.29577, 1.722532, 1.509779], [1.537617, 9.957749, 1.509779], [4.276244, 0.968807, -0.0], [-1.429393, 10.723281, -0.0], [0.062812, 4.970835, 1.509779], [2.94198, 7.180315, 1.509779]]}}], "superlattice": {"thicknesses_A": {"β-Al₁.₂₅Ga₀.₇₅O₃": 10.2, "β-AlIn₀.₂₅Ga₀.₇₅O₃": 10.6}, "atoms_held": [2, 5, 9, 12, 16, 19, 22, 25, 29, 32, 36, 39, 44, 47, 50, 53, 58, 61, 64, 67, 71, 74, 78, 81, 85, 88, 93, 96, 100, 103, 107, 110, 113, 116, 121, 124, 127, 130, 135, 138], "structure_before_relaxing_A": {"symbols": ["O", "O", "O", "O", "O", "O", "O", "O", "O", "O", "O", "O", "O", "O", "O", "O", "O", "O", "O", "O", "O", "O", "O", "O", "O", "O", "O", "O", "O", "O", "O", "O", "O", "O", "O", "O", "O", "O", "O", "O", "O", "O", "Al", "Al", "Al", "Al", "Al", "Al", "Al", "Al", "Al", "Al", "Al", "Al", "Al", "Al", "Al", "Al", "Al", "Al", "Ga", "Ga", "Ga", "Ga", "Ga", "Ga", "Ga", "Ga", "Ga", "Ga", "O", "O", "O", "O", "O", "O", "O", "O", "O", "O", "O", "O", "O", "O", "O", "O", "O", "O", "O", "O", "O", "O", "O", "O", "O", "O", "O", "O", "O", "O", "O", "O", "O", "O", "O", "O", "O", "O", "O", "O", "O", "O", "In", "In", "In", "Al", "Al", "Al", "Al", "Al", "Al", "Al", "Al", "Al", "Al", "Al", "Ga", "Ga", "Ga", "Al", "Al", "Al", "Al", "Ga", "Ga", "Ga", "Ga", "Ga", "Ga", "Ga"], "cell": [[5.743, 0.0, 0.0], [-2.832424, 11.822437, 0.0], [0.0, 0.0, 20.794438]], "positions": [[0.165899, 1.876634, -0.0], [0.165899, 1.876634, 2.921711], [0.165899, 1.876634, 5.843422], [0.165899, 1.876634, 8.765133], [2.774092, 2.040917, 2.921711], [2.774092, 2.040917, 5.843422], [2.774092, 2.040917, 8.765133], [0.076814, 5.935285, -0.0], [0.076814, 5.935285, 2.921711], [0.076814, 5.935285, 5.843422], [0.076814, 5.935285, 8.765133], [2.838242, 5.876118, 2.921711], [2.838242, 5.876118, 5.843422], [2.838242, 5.876118, 8.765133], [0.180206, 9.767551, -0.0], [0.180206, 9.767551, 2.921711], [0.180206, 9.767551, 5.843422], [0.180206, 9.767551, 8.765133], [2.690805, 9.919706, 2.921711], [2.690805, 9.919706, 5.843422], [2.690805, 9.919706, 8.765133], [4.260479, 0.061908, 1.460856], [4.260479, 0.061908, 4.382567], [4.260479, 0.061908, 7.304278], [1.586251, 3.806739, 1.460856], [1.586251, 3.806739, 4.382567], [1.586251, 3.806739, 7.304278], [1.586251, 3.806739, 10.225989], [4.127872, 3.967439, 1.460856], [4.127872, 3.967439, 4.382567], [4.127872, 3.967439, 7.304278], [-1.212196, 7.858044, 1.460856], [-1.212196, 7.858044, 4.382567], [-1.212196, 7.858044, 7.304278], [-1.212196, 7.858044, 10.225989], [1.322593, 7.999204, 1.460856], [1.322593, 7.999204, 4.382567], [1.322593, 7.999204, 7.304278], [1.501153, 0.01312, 1.460856], [1.501153, 0.01312, 4.382567], [1.501153, 0.01312, 7.304278], [1.501153, 0.01312, 10.225989], [2.950845, 3.991643, -0.0], [2.950845, 3.991643, 2.921711], [2.950845, 3.991643, 5.843422], [2.950845, 3.991643, 8.765133], [-0.023791, 7.809933, 2.921711], [-0.023791, 7.809933, 5.843422], [-0.023791, 7.809933, 8.765133], [1.365652, 1.869691, 1.460856], [1.365652, 1.869691, 4.382567], [1.365652, 1.869691, 7.304278], [1.51923, 9.977383, 1.460856], [1.51923, 9.977383, 4.382567], [1.51923, 9.977383, 7.304278], [1.51923, 9.977383, 10.225989], [4.318066, 1.066129, -0.0], [4.318066, 1.066129, 2.921711], [4.318066, 1.066129, 5.843422], [4.318066, 1.066129, 8.765133], [-1.418751, 10.74938, 2.921711], [-1.418751, 10.74938, 5.843422], [-1.418751, 10.74938, 8.765133], [0.006181, 4.833141, 1.460856], [0.006181, 4.833141, 4.382567], [0.006181, 4.833141, 7.304278], [2.908537, 6.981971, 1.460856], [2.908537, 6.981971, 4.382567], [2.908537, 6.981971, 7.304278], [2.908537, 6.981971, 10.225989], [0.175342, 1.759902, 11.735767], [0.175342, 1.759902, 14.755324], [0.175342, 1.759902, 17.774881], [2.643152, 1.857322, 11.735767], [2.643152, 1.857322, 14.755324], [2.643152, 1.857322, 17.774881], [2.643152, 1.857322, -0.0], [0.12896, 6.023327, 11.735767], [0.12896, 6.023327, 14.755324], [0.12896, 6.023327, 17.774881], [2.883617, 6.144748, 11.735767], [2.883617, 6.144748, 14.755324], [2.883617, 6.144748, 17.774881], [2.883617, 6.144748, -0.0], [0.139365, 9.804736, 11.735767], [0.139365, 9.804736, 14.755324], [0.139365, 9.804736, 17.774881], [2.725311, 9.908647, 11.735767], [2.725311, 9.908647, 14.755324], [2.725311, 9.908647, 17.774881], [2.725311, 9.908647, -0.0], [1.393975, 11.765298, 10.225989], [1.393975, 11.765298, 13.245546], [1.393975, 11.765298, 16.265103], [1.393975, 11.765298, 19.28466], [1.446252, 3.734959, 13.245546], [1.446252, 3.734959, 16.265103], [1.446252, 3.734959, 19.28466], [4.350103, 3.909898, 10.225989], [4.350103, 3.909898, 13.245546], [4.350103, 3.909898, 16.265103], [4.350103, 3.909898, 19.28466], [-1.149749, 7.937974, 13.245546], [-1.149749, 7.937974, 16.265103], [-1.149749, 7.937974, 19.28466], [1.316622, 8.079803, 10.225989], [1.316622, 8.079803, 13.245546], [1.316622, 8.079803, 16.265103], [1.316622, 8.079803, 19.28466], [-1.39927, 11.662694, 13.245546], [-1.39927, 11.662694, 16.265103], [-1.39927, 11.662694, 19.28466], [2.948077, 4.029224, 11.735767], [2.948077, 4.029224, 14.755324], [2.948077, 4.029224, 17.774881], [-0.013455, 7.904759, 11.735767], [-0.013455, 7.904759, 14.755324], [-0.013455, 7.904759, 17.774881], [-0.013455, 7.904759, -0.0], [1.29577, 1.722532, 10.225989], [1.29577, 1.722532, 13.245546], [1.29577, 1.722532, 16.265103], [1.29577, 1.722532, 19.28466], [1.537617, 9.957749, 13.245546], [1.537617, 9.957749, 16.265103], [1.537617, 9.957749, 19.28466], [4.276244, 0.968807, 11.735767], [4.276244, 0.968807, 14.755324], [4.276244, 0.968807, 17.774881], [-1.429393, 10.723281, 11.735767], [-1.429393, 10.723281, 14.755324], [-1.429393, 10.723281, 17.774881], [-1.429393, 10.723281, -0.0], [0.062812, 4.970835, 10.225989], [0.062812, 4.970835, 13.245546], [0.062812, 4.970835, 16.265103], [0.062812, 4.970835, 19.28466], [2.94198, 7.180315, 13.245546], [2.94198, 7.180315, 16.265103], [2.94198, 7.180315, 19.28466]]}, "structure_after_relaxing_A": {"symbols": ["O", "O", "O", "O", "O", "O", "O", "O", "O", "O", "O", "O", "O", "O", "O", "O", "O", "O", "O", "O", "O", "O", "O", "O", "O", "O", "O", "O", "O", "O", "O", "O", "O", "O", "O", "O", "O", "O", "O", "O", "O", "O", "Al", "Al", "Al", "Al", "Al", "Al", "Al", "Al", "Al", "Al", "Al", "Al", "Al", "Al", "Al", "Al", "Al", "Al", "Ga", "Ga", "Ga", "Ga", "Ga", "Ga", "Ga", "Ga", "Ga", "Ga", "O", "O", "O", "O", "O", "O", "O", "O", "O", "O", "O", "O", "O", "O", "O", "O", "O", "O", "O", "O", "O", "O", "O", "O", "O", "O", "O", "O", "O", "O", "O", "O", "O", "O", "O", "O", "O", "O", "O", "O", "O", "O", "In", "In", "In", "Al", "Al", "Al", "Al", "Al", "Al", "Al", "Al", "Al", "Al", "Al", "Ga", "Ga", "Ga", "Al", "Al", "Al", "Al", "Ga", "Ga", "Ga", "Ga", "Ga", "Ga", "Ga"], "cell": [[5.743, 0.0, 0.0], [-2.832424, 11.822437, 0.0], [0.0, 0.0, 20.794438]], "positions": [[0.166931, 1.797965, -0.036196], [0.176802, 1.847541, 2.900049], [0.165899, 1.876634, 5.843422], [0.170919, 1.802105, 8.775907], [2.772709, 2.029711, 2.906432], [2.774092, 2.040917, 5.843422], [2.769061, 2.008086, 8.769239], [0.093002, 5.984552, -0.010632], [0.075418, 5.936674, 2.914757], [0.076814, 5.935285, 5.843422], [0.099103, 5.982844, 8.754313], [2.828387, 5.881553, 2.90979], [2.838242, 5.876118, 5.843422], [2.841551, 5.900442, 8.80187], [0.131344, 9.790895, -0.016587], [0.177151, 9.767335, 2.917561], [0.180206, 9.767551, 5.843422], [0.17856, 9.765984, 8.760072], [2.689206, 9.930297, 2.911769], [2.690805, 9.919706, 5.843422], [2.691256, 9.891229, 8.779631], [4.249845, 0.053171, 1.458632], [4.260479, 0.061908, 4.382567], [4.260273, 0.051456, 7.291252], [1.576412, 3.798016, 1.450772], [1.586251, 3.806739, 4.382567], [1.58338, 3.803422, 7.297886], [1.527752, 3.7688, 10.103869], [4.120339, 3.98071, 1.475361], [4.127872, 3.967439, 4.382567], [4.129224, 3.975645, 7.276913], [-1.220279, 7.858083, 1.448386], [-1.212196, 7.858044, 4.382567], [-1.216702, 7.859933, 7.302918], [-1.18622, 7.897039, 10.242085], [1.323962, 8.01889, 1.433967], [1.322593, 7.999204, 4.382567], [1.324038, 8.002538, 7.303868], [1.493725, -0.047513, 1.364119], [1.501153, 0.01312, 4.382567], [1.501362, -0.009183, 7.32647], [1.459588, -0.075076, 10.335465], [2.936986, 3.982057, 0.031743], [2.944752, 3.99023, 2.926044], [2.950845, 3.991643, 5.843422], [2.943223, 3.982711, 8.71147], [-0.030814, 7.819368, 2.914946], [-0.023791, 7.809933, 5.843422], [-0.024566, 7.844168, 8.761147], [1.365516, 1.826279, 1.429168], [1.365652, 1.869691, 4.382567], [1.364363, 1.843847, 7.312815], [1.527611, 9.981352, 1.431587], [1.51923, 9.977383, 4.382567], [1.521497, 9.974677, 7.308601], [1.52403, 9.963397, 10.263899], [4.305329, 1.036486, -0.012207], [4.318945, 1.054512, 2.916831], [4.318066, 1.066129, 5.843422], [4.308557, 1.040765, 8.755174], [-1.417297, 10.76206, 2.891693], [-1.418751, 10.74938, 5.843422], [-1.424877, 10.737513, 8.807732], [0.00102, 4.850607, 1.43859], [0.006181, 4.833141, 4.382567], [0.00553, 4.847133, 7.313418], [2.900177, 6.979892, 1.438546], [2.908537, 6.981971, 4.382567], [2.906198, 6.981499, 7.310063], [2.920699, 7.076258, 10.22559], [0.169456, 1.832331, 11.743348], [0.175342, 1.759902, 14.755324], [0.172852, 1.80085, 17.783645], [2.656189, 1.882352, 11.753534], [2.643152, 1.857322, 14.755324], [2.651592, 1.866102, 17.769863], [2.765093, 2.005165, -0.028883], [0.097676, 5.970689, 11.722123], [0.12896, 6.023327, 14.755324], [0.095792, 5.974572, 17.805918], [2.864826, 6.119789, 11.776572], [2.883617, 6.144748, 14.755324], [2.86141, 6.116924, 17.745204], [2.834097, 5.901801, -0.05813], [0.135449, 9.800718, 11.725391], [0.139365, 9.804736, 14.755324], [0.133548, 9.798518, 17.797642], [2.719597, 9.934253, 11.749288], [2.725311, 9.908647, 14.755324], [2.713077, 9.941909, 17.778042], [2.725843, 9.943721, -0.035068], [1.405549, 11.817054, 10.175155], [1.393833, 11.7715, 13.234931], [1.393975, 11.765298, 16.265103], [1.396203, 11.819481, 19.353695], [1.463864, 3.740152, 13.229753], [1.446252, 3.734959, 16.265103], [1.522652, 3.76298, 19.418045], [4.238489, 3.941822, 10.038479], [4.347194, 3.904634, 13.230655], [4.350103, 3.909898, 16.265103], [4.225714, 3.949092, 19.483667], [-1.148599, 7.938212, 13.243243], [-1.149749, 7.937974, 16.265103], [-1.190932, 7.894144, 19.285929], [1.317048, 8.039844, 10.260766], [1.312665, 8.078927, 13.245318], [1.316622, 8.079803, 16.265103], [1.31898, 8.051948, 19.282282], [-1.399403, 11.679178, 13.264315], [-1.39927, 11.662694, 16.265103], [-1.376813, 11.702499, 19.252021], [2.976465, 4.029651, 11.686947], [2.948077, 4.029224, 14.755324], [2.968712, 4.017622, 17.822894], [-0.019738, 7.870551, 11.729639], [-0.013455, 7.904759, 14.755324], [-0.024718, 7.876638, 17.794458], [-0.032607, 7.854605, -0.017229], [1.329416, 1.793203, 10.249374], [1.303025, 1.748261, 13.251782], [1.29577, 1.722532, 16.265103], [1.327655, 1.771181, 19.287395], [1.535218, 9.958846, 13.250568], [1.537617, 9.957749, 16.265103], [1.531142, 9.96921, 19.279754], [4.291167, 0.97926, 11.72316], [4.276244, 0.968807, 14.755324], [4.287456, 0.959789, 17.793295], [-1.427246, 10.729335, 11.776177], [-1.429393, 10.723281, 14.755324], [-1.429017, 10.729481, 17.768711], [-1.423913, 10.739017, -0.062551], [0.040535, 4.8945, 10.217512], [0.068663, 4.955665, 13.253543], [0.062812, 4.970835, 16.265103], [0.036129, 4.895077, 19.316966], [2.940965, 7.1816, 13.25403], [2.94198, 7.180315, 16.265103], [2.915961, 7.066998, 19.303833]]}}, "run_times": ["r²SCAN relaxation of a strained layer in the DFT code, 2 runs (20 atoms): 23 to 29 s each on 16 vCPUs (AMD EPYC).", "r²SCAN bands and permittivity of a strained layer in the DFT code, 2 runs (20 atoms): 61 to 74 s each on 16 vCPUs (AMD EPYC).", "r²SCAN, HSE06, dielectric-dependent hybrid and spin–orbit levels of a strained layer in the DFT code, 2 runs (20 atoms): 87 to 269 s each on 16 vCPUs (Intel Xeon).", "r²SCAN relaxation of the superlattice (140 atoms): 76 s on 16 vCPUs (AMD EPYC)."]}